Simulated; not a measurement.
{"formula": "Cs2ZnSn3Se8", "space_group": "P2_12_12_1", "property": "the band gap in LAK, TASK, mTASK or HLE17, semilocal stand-ins for a hybrid", "method": {"name": "a meta-GGA made for gaps, starting from the crystal as relaxed in r²SCAN+rVV10", "program": "VASP 6.6.1", "settings": {"functional": "LAK"}, "run_in": "LAK", "in_general": "Each meta-GGA is self-consistent on the ground state's structure and magnetic order, without spin–orbit coupling. Against measured gaps, our mean signed errors for s–p semiconductors and for insulators over 4.5 eV were: TASK +0.1 and −0.5 eV, mTASK +0.4 and +0.5, LAK −0.2 and −2.4, HLE17 −0.3 and −1.7, and r²SCAN −0.6 and −2.5. All were low for oxides with empty d shells, and TASK averaged −0.7 in oxides and fluorides. VASP gives the levels, and our own scripts find the band edges. Any check in GPAW calls Libxc through a wrapper of our own for LAK and HLE17, and makes some of its PAW files afresh."}, "values": {"band_gap_in_LAK_in_eV": 1.81, "excess_of_the_least_direct_gap_over_the_band_gap_in_LAK_in_eV": 0}, "structure": {"cell": {"a": 7.833, "b": 12.569, "c": 18.417}, "sites": [["Cs", "4a", 0.2215, 0.1821, 0.1565], ["Cs", "4a", 0.2492, 0.1228, 0.5523], ["Zn", "4a", 0.0129, 1.0004, 0.3454], ["Sn", "4a", 0.002, 0.4875, 0.651], ["Sn", "4a", 0.224, 0.429, 0.9853], ["Sn", "4a", 0.2419, 0.4444, 0.3201], ["Se", "4a", 0.0085, 0.121, 0.9564], ["Se", "4a", 0.012, 0.1213, 0.7421], ["Se", "4a", 0.0341, 0.8904, 0.2342], ["Se", "4a", 0.0405, 0.8777, 0.4496], ["Se", "4a", 0.232, 0.622, 0.1564], ["Se", "4a", 0.2292, 0.3577, 0.8545], ["Se", "4a", 0.2397, 0.6273, 0.9516], ["Se", "4a", 0.2469, 0.1319, 0.3507]], "relaxed_in": "r²SCAN+rVV10", "starting_structure": "a measured one from the Crystallography Open Database"}, "notes_on_the_results": {"notes": ["Band gap in LAK, by VASP, on the structure that r²SCAN+rVV10 gave: 1.81 eV, direct, at Γ.", "Band gap in r²SCAN+rVV10 itself, by our DFT code in the ground state: 1.51 eV, direct, at Γ."]}, "run_times": {"this_calculation": ["VASP, LAK ground state and band-edge search (56 atoms, 6 k-points): 71 min on 60 vCPUs (AMD EPYC)."]}}